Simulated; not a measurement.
{"formula": "Sb2Se3", "space_group": "Pnma", "property": "a first look at the phonon spectrum and its stability", "method": {"name": "harmonic phonons in a learned potential, starting from the crystal as relaxed in r²SCAN+rVV10", "program": "the learned potential PET-MAD", "settings": {"potential": "PET-MAD"}, "run_in": "PET-MAD", "by_quantity": ["standard entropy: PET-MAD, harmonic, on a structure that the potential relaxed and DFT didn't, at 298 K", "heat capacity: PET-MAD, harmonic, at constant volume, on a structure that the potential relaxed and DFT didn't, at 298 K", "highest phonon at Γ without LO–TO splitting: PET-MAD, harmonic, on a structure that the potential relaxed and DFT didn't"], "in_general": "The potential, and not DFT, relaxes the crystal. Force constants come from moving each atom in a supercell. A potential has no electric fields or spins, so the LO–TO splitting is missing. In PET-MAD, 14 of 217 non-magnetic crystals known at room temperature have imaginary modes, and nine in ten of the stable ones' entropies lie within 8% of measured ones (CRC Handbook; Robie and Hemingway, 1995). The potential gives the forces, and no DFT is run. Our own scripts relax the crystal, and find the force constants and frequencies at the calculated wavevectors. phonopy interpolates, and the scripts sum over its modes.", "caveats": ["The potential has no electric fields, so a polar insulator's LO–TO splitting is missing, and the top of its spectrum may be too low. PET-MAD learned no dispersion forces, so the low modes that move whole layers, chains or molecules are unsure."]}, "notes": ["Dispersion: every mode's frequency in cm⁻¹ along three lines from Γ, in the reciprocal axes of the conventional cell, up to the wave that doubles the primitive cell. A point with * is interpolated. On a superlattice under 10 Å across, a low mode with * can be off by half or more, as one was in HfVGe."], "caution": "Some of these results are doubtful; see the notes after them.", "structure": {"cell": {"a": 12.01, "b": 3.989, "c": 11.599}, "sites": [["Sb", "4c", 0.0302, 0.25, 0.1708], ["Sb", "4c", 0.3551, 0.25, 0.9615], ["Se", "4c", 0.053, 0.25, 0.6287], ["Se", "4c", 0.2105, 0.25, 0.306], ["Se", "4c", 0.372, 0.25, 0.5541]], "relaxed_in": "r²SCAN+rVV10", "starting_structure": "a measured one from the Crystallography Open Database"}, "values": {"has_no_imaginary_phonon_by_a_learned_potential": true, "lowest_optical_phonon_at_Γ_(negative_if_imaginary)_by_a_learned_potential_in_cm⁻¹": 10, "highest_phonon_at_Γ_without_the_LO_shift_by_a_learned_potential_in_cm⁻¹": 222, "lowest_phonon_among_the_waves_that_double_the_cell_(negative_if_imaginary)_by_a_learned_potential_in_cm⁻¹": 7, "most_imaginary_phonon_(negative_or_0_if_there_is_none)_by_a_learned_potential_in_cm⁻¹": 0, "top_of_the_phonon_spectrum_by_a_learned_potential_in_cm⁻¹": 224, "mean_phonon_frequency_by_a_learned_potential_in_cm⁻¹": 112, "ratio_of_the_lowest_phonon_gap's_upper_edge_to_its_lower_(1_if_there_is_no_gap)_by_a_learned_potential": 1, "zero-point_energy_by_a_learned_potential_in_meV_per_atom": 20.8, "vibrational_entropy_at_298_K_by_a_learned_potential_in_J/(K·mol_of_atoms)": 44.6, "harmonic_heat_capacity_at_298_K_by_a_learned_potential_in_J/(K·mol_of_atoms)": 24.2}, "notes_on_the_results": {"notes": ["Harmonic phonons in the learned potential PET-MAD, which learned r²SCAN, from moving each atom in a supercell at least 8 Å across. The potential itself relaxed the crystal, to 29.58 Å³ per atom (with a 5% longer than in r²SCAN+rVV10), and every value here is for that structure, which DFT didn't relax. The potential has no electric fields, so a polar insulator's LO–TO splitting is missing, and the top of its spectrum may be too low. PET-MAD learned no dispersion forces, so the low modes that move whole layers, chains or molecules are unsure.", "Structure as PET-MAD, and not DFT, relaxed it: {\"group\": \"Pnma\", \"cell\": {\"a\": 12.652, \"b\": 4.002, \"c\": 11.683}, \"sites\": [[\"Sb\", \"4c\", 0.0399, 0.25, 0.171], [\"Sb\", \"4c\", 0.3619, 0.25, 0.9652], [\"Se\", \"4c\", 0.0474, 0.25, 0.6288], [\"Se\", \"4c\", 0.2055, 0.25, 0.3119], [\"Se\", \"4c\", 0.371, 0.25, 0.5522]]} Neighbours: Sb1 has 6 Se (3 at 2.66 to 2.68 and 3 at 3.27 to 3.37 Å) [SbSe₃ trigonal pyramid]. Sb2 has 5 Se (1 at 2.59, 2 at 2.82 and 2 at 3.00 Å) [SbSe₅ square pyramid]. Se1 has 5 Sb (1 at 2.59, 2 at 3.00 and 2 at 3.27 Å). Se2 has 3 Sb (1 at 2.66 and 2 at 2.82 Å). Se3 has 3 Sb (2 at 2.68 and 1 at 3.37 Å, the nearest two 96° apart).", "Stability: no mode is imaginary at the wavevectors that were calculated. Between them the interpolation dips to 9i cm⁻¹ in a few modes, which is probably its own error. But the mode of 7 cm⁻¹ at q = (1/2, 0, 0) is within the calculation's noise of zero, and so might be imaginary. A weak instability to a uniform strain can be missed. Here q is in the reciprocal axes of the conventional cell.", "At Γ the optical modes are at 10, 27, 28, 34, 39, 43, 43, 43, 44, 46, 48, 49, 49, 56, 58, 64, 68, 78, 83, 83, 83, 84, 85, 87, 90, 95, 100, 106, 108, 110, 111, 123, 123, 123, 125, 129, 129, 141, 142, 144, 144, 160, 162, 171, 171, 183, 184, 187, 188, 193, 200, 202, 203, 209, 209, 219 and 222 cm⁻¹. The whole spectrum's top is 224 cm⁻¹.", "On the zone's boundary, where a wave doubles the cell, the lowest mode at each point is 7 cm⁻¹ at q = (1/2, 0, 0), 18 cm⁻¹ at q = (1/2, 0, 1/2), 19 cm⁻¹ at q = (0, 0, 1/2), 38 cm⁻¹ at q = (0, 1/2, 0), 38 cm⁻¹ at q = (1/2, 1/2, 0), 38 cm⁻¹ at q = (0, 1/2, 1/2) and 39 cm⁻¹ at q = (1/2, 1/2, 1/2). The softest has 53% of its kinetic energy on Sb and 47% on Se, and moves the atoms mostly along b.", "The spectrum has no gap wider than 6 cm⁻¹.", "The mean frequency is 112 cm⁻¹. By element it is 97 for Sb and 122 for Se. At 298 K the root-mean-square displacement along one axis, averaged over all directions, is 0.202 Å for Sb and 0.184 Å for Se. No displacement here counts as a value, and each may be far off, since they rest on the longest waves, which the interpolation makes too soft.", "The zero-point energy is 20.8 meV per atom, and the vibrational free energy, with it, is −58 meV per atom at 298 K, −228 at 600 K and −513 at 1000 K. At 298 K the entropy is 44.6 and the heat capacity at constant volume 24.2 J/(K·mol of atoms), which is 97% of 3R. These leave out anharmonicity, thermal expansion and any part of the electrons or spins.", "Along (ζ, 0, 0), ζ = 0: 0 (×3), 10, 27, 28, 34, 39, 43, 43 (×2), 44, 46, 48, 49, 49, 56, 58, 64, 68, 78, 83, 83, 83, 84, 85, 87, 90, 95, 100, 106, 108, 110, 111, 123, 123 (×2), 125, 129, 129, 141, 142, 144, 144, 160, 162, 171, 171, 183, 184, 187, 188, 193, 200, 202, 203, 209, 209, 219, 222; ζ = 1/4*: 4, 9, 10, 10, 25, 27, 35, 38, 43, 43, 44, 44, 46, 48, 48, 49, 58, 60, 63, 66, 79, 83, 83, 84, 84, 85, 88, 90, 96, 99, 106, 108, 110, 111, 123, 123, 124, 125, 130, 130, 141, 142, 144, 144, 160, 162, 171, 171, 183, 185, 186, 189, 194, 198, 203, 203, 209, 209, 220, 223; ζ = 1/2: 7 (×2), 19 (×2), 20 (×2), 36 (×2), 43 (×2), 44 (×2), 47 (×2), 49 (×2), 60 (×2), 63 (×2), 81 (×2), 83 (×2), 84 (×2), 89 (×2), 98 (×2), 107 (×2), 111 (×2), 123 (×2), 124 (×2), 130 (×2), 141 (×2), 144 (×2), 161 (×2), 171 (×2), 184 (×2), 188 (×2), 196 (×2), 203 (×2), 208 (×2), 223 (×2).", "Along (0, ζ, 0), ζ = 0: as above; ζ = 1/4*: 21, 26, 30, 31, 36, 38, 43, 45, 46, 47, 63 (×2), 67, 67, 69, 72, 74, 76 (×2), 77, 84, 86, 88, 88, 88, 89, 90, 91, 110, 114, 114, 117, 117, 118, 124, 126, 128, 128, 129, 130, 146, 147, 147, 148, 156, 156, 156, 156, 167, 171, 179, 181, 182, 186, 194, 196, 203, 205, 210, 211; ζ = 1/2: 38 (×2), 38 (×2), 49 (×2), 54 (×2), 61 (×2), 62 (×2), 63 (×2), 65 (×2), 70 (×2), 73 (×2), 82 (×2), 83 (×2), 96 (×2), 96 (×2), 108 (×2), 114 (×2), 119 (×2), 121 (×2), 138 (×2), 138 (×2), 142 (×2), 142 (×2), 156 (×2), 157 (×2), 168 (×2), 175 (×2), 185 (×2), 189 (×2), 205 (×2), 206 (×2).", "Along (0, 0, ζ), ζ = 0: as above; ζ = 1/4*: 6i, 10, 12, 15, 17, 29, 35, 40, 40, 40, 43, 44, 48, 50, 50, 50, 55 (×2), 73, 73, 76, 81, 84, 84, 85, 87, 91, 95, 98, 101, 106, 108, 110, 112, 123, 123, 124, 125, 132, 134, 140, 141, 145 (×2), 165, 171, 172, 173, 181, 183, 186, 193, 194, 199, 201, 206, 210, 212, 220 (×2); ζ = 1/2: 19 (×2), 20 (×2), 22 (×2), 33 (×2), 37 (×2), 43 (×2), 51 (×2), 51 (×2), 53 (×2), 74 (×2), 80 (×2), 84 (×2), 93 (×2), 95 (×2), 98 (×2), 107 (×2), 112 (×2), 124 (×2), 124 (×2), 136 (×2), 140 (×2), 145 (×2), 172 (×2), 178 (×2), 183 (×2), 192 (×2), 197 (×2), 206 (×2), 214 (×2), 218 (×2)."], "on_the_method": {"caveats": ["The mode of 7 cm⁻¹ at q = (1/2, 0, 0) is within the calculation's noise of zero, and so might be imaginary.", "Stability: no mode is imaginary at the wavevectors that were calculated. Between them the interpolation dips to 9i cm⁻¹ in a few modes, which is probably its own error. But the mode of 7 cm⁻¹ at q = (1/2, 0, 0) is within the calculation's noise of zero, and so might be imaginary."]}}, "run_times": {"this_calculation": ["The learned potential PET-MAD, relaxation, and finite-displacement phonons in a supercell (160 atoms, 120 displacements): 60 s on 4 vCPUs (AMD EPYC).", "phonopy, phonon spectrum and thermal properties from given force constants (20 atoms): 2 s on 4 vCPUs (AMD EPYC).", "phonopy, phonon dispersion from given force constants (20 atoms): 2 s on 4 vCPUs (AMD EPYC).", "Together these used 4.3 vCPU-minutes."]}}